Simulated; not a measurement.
{"formula": "Y3CuGeS7", "space_group": "P6_3", "property": "doping limits", "method": {"name": "r²SCAN supercells of the charged native defects, at one k-point, corrected for their size, and set against HSE06's band edges", "program": "VASP 6.6.1, with our DFT code for the band edges and the permittivity, and pydefect 0.10.1 for the correction", "known_error": "Where two crystals' limits differed by 0.75 eV or more, the one with the lower value had reached the higher measured carrier density in 26 of 26 p-type pairs, mostly against three oxides, and 36 of 47 n-type ones, and in wide gaps the limits can be too hopeful by 0.7 eV or more."}, "notes": ["The limits are from vacancies of Y, Cu, Ge and S; the vacancy of a whole GeS₄ ion; interstitial Y, Cu, Ge and S; the antisites S on Y, S on Cu, S on Ge, Y on S, Y on Cu, Cu on S, Ge on Y, Ge on Cu, Y on Ge, Cu on Y, Cu on Ge and Ge on S. Net charges are in brackets, with any spin. With its electrons paired, each is taken at its usual charges, or, if it has none, at growing charges of both signs, up to one that is too great for it, and beyond 4 only as far as its ions' full charges lead. Unpaired electrons are tried where one of those states has a level for them. A listed state needn't be the defect's stable one anywhere in the gap, and at a high charge may include carriers that the host traps beside it. No molecular ion was calculated as an interstitial. The supercell has 48 atoms, and its images lie 9.8 Å apart. There, at one mean-value k-point, away from Γ, VASP relaxed 141 defect structures with PBEsol, and then, with r²SCAN, each defect's best at each charge that it held. A relaxation stops, often at its first step in the second functional, once it is predicted to gain under 4 meV more in the first or 8 meV in the second, and that gain is counted. One that runs out of steps may have up to 50 meV left. The size correction (after Kumagai and Oba) uses a static permittivity of 14.6 to 16.4 by axis.", "A limit is the Fermi level at which the first of these native defects costs nothing, and says nothing of whether a dopant dissolves or is shallow.", "Aligned by the mean electrostatic potential, HSE06's valence-band top lies 0.52 eV below r²SCAN's, and its conduction-band bottom 0.19 eV above r²SCAN's, whose gap is 2.15 eV with the supercell's settings. HSE06 can make a gap this wide too narrow, and both limits too hopeful. In our tests the limits were up to 0.7 eV too hopeful in main-group oxides and nitrides, and the gaps fell shortest in salts, while those of titanates and a tantalate were about right. The chemical potentials are bounded by the crystal's competing phases, calculated in our DFT code with r²SCAN at 0 K. Any lower form of its own formula is ignored.", "The remaining notes are on the crystal's structure and ground state.", "r²SCAN puts Cu's and Ag's filled d levels too high, so such a compound's gap is typically 0.6 to 1.1 eV too narrow, and can close."], "values": {"host_band_gap_eV": 2.86, "p_type_limit_above_valence_band_eV": 0.18, "n_type_limit_below_conduction_band_eV": 0.87, "growth_for_these_limits": "the best for each doping"}, "structure": {"cell": {"a": 9.844, "c": 5.855}, "sites": [["Y", "6c", 0.1359, 0.3582, 0], ["Cu", "2a", 0, 0, 0.0673], ["Ge", "2b", "1/3", "2/3", 0.4185], ["S", "2b", "1/3", "2/3", 0.7929], ["S", "6c", 0.0987, 0.577, 0.2593], ["S", "6c", 0.1013, 0.2581, 0.5462]], "relaxed_in": "r²SCAN", "starting_structure": "a calculated one from the Materials Project"}, "ground_state": {"method": "r²SCAN", "program": "our DFT code", "energy_above_hull_meV_per_atom": 0, "magnetic_order": "none"}, "notes_on_the_results": {"notes": ["p-type limit: 0.18 eV, counted from the valence-band top into the gap. With the Fermi level there, Ge on Cu (3+) costs nothing. By HSE06's edges that is too near the edge to tell whether p-type doping is hindered. This is in the growth that favours p-type doping most, with chemical potentials, counted from the elements at 0 K, of −6.02 eV for Y, −0.69 eV for Cu, −1.36 eV for Ge and 0.00 eV for S, in equilibrium with elemental S, solid Y₂S₃ (structure by analogy) and solid Cu₃GeS₄ from Alexandria. The limit depends on how stable solid Y₂S₃ and solid Cu₃GeS₄ really are, for which only a predicted structure was used.", "In that growth, with the Fermi level at the valence-band top, the formation energies, in the order in which the donors would pin it, are −0.53 eV for Ge on Cu (3+), 0.00 eV for Ge on Cu (2+, spin 1/2), 0.41 eV for S on Cu (3+), 0.30 eV for the S vacancy (2+), 0.35 eV for Y on Cu (2+), 0.71 eV for S on Cu (2+, spin 1/2), 1.95 eV for the GeS₄ vacancy (4+), 1.52 eV for Cu on S (3+), 1.02 eV for S on Ge (2+), 2.17 eV for Cu on S (4+, spin 1/2), 0.57 eV for interstitial Cu (+), 2.34 eV for interstitial Ge (4+), 2.40 eV for interstitial Ge (3+, spin 1/2), 4.14 eV for Y on S (5+), 2.89 eV for interstitial Y (3+), 0.96 eV for S on Cu (+), 2.99 eV for the GeS₄ vacancy (3+, spin 1/2), 2.04 eV for interstitial Ge (2+), 1.03 eV for Ge on Cu (+), 4.48 eV for Y on S (4+, spin 1/2), 3.74 eV for Y on S (3+), 1.58 eV for Ge on Y (+), 1.67 eV for S on Ge (+, spin 1/2), 1.77 eV for S on Y (+), 3.69 eV for Cu on S (2+, spin 1/2), 2.03 eV for Cu on S (+), 4.17 eV for interstitial Y (2+, spin 1/2), 2.20 eV for the S vacancy (+, spin 1/2), 4.90 eV for Y on S (2+, spin 1/2), 4.05 eV for interstitial Ge (+, spin 1/2) and 6.39 eV for Y on S (+). Where a defect costs more at a greater charge, by these energies it never takes that charge with the Fermi level in the gap. Ge on Cu (3+) has 3 S at 2.23 Å and 1 Cu at 2.35 Å, where Cu had 3 S at 2.22 Å, and lies 0.8 Å off the site.", "n-type limit: 0.87 eV, counted from the conduction-band bottom into the gap. With the Fermi level there, the Cu vacancy (−) costs nothing. This is in the growth that favours n-type doping most, with chemical potentials, counted from the elements at 0 K, of −4.86 eV for Y, −0.11 eV for Cu, 0.00 eV for Ge and −0.78 eV for S, in equilibrium with elemental Ge, solid Y₂S₃ (structure by analogy) and solid Cu₅Ge₂S₇ (structure by analogy). The limit depends on how stable solid Y₂S₃ and solid Cu₅Ge₂S₇ really are, for which only a predicted structure was used.", "In that growth, with the Fermi level at the conduction-band bottom, the formation energies, in the order in which the acceptors would pin it, are −0.87 eV for the Cu vacancy (−), −2.33 eV for Cu on Ge (3−), −2.07 eV for the Y vacancy (3−), −1.02 eV for Cu on Ge (2−, spin 1/2), −0.98 eV for Cu on Y (2−), −1.61 eV for the Ge vacancy (4−), −1.55 eV for the Ge vacancy (5−, spin 1/2), −0.47 eV for the Y vacancy (2−, spin 1/2), −0.22 eV for Ge on Y (−), −0.17 eV for S on Y (3−), 0.19 eV for S on Y (5−), 0.41 eV for S on Y (6−, spin 1/2), 0.25 eV for the Ge vacancy (3−, spin 1/2), 0.55 eV for Cu on S (4−, spin 1/2), 0.36 eV for the S vacancy (2−), 0.66 eV for Cu on S (3−), 0.43 eV for Cu on Y (−, spin 1/2), 0.98 eV for Ge on S (2−), 0.99 eV for S on Y (2−, spin 1/2), 1.52 eV for interstitial S (3−, spin 1/2), 0.67 eV for Y on Ge (−), 1.38 eV for Cu on S (2−, spin 1/2), 1.58 eV for interstitial S (2−), 1.67 eV for Ge on S (−, spin 1/2), 1.86 eV for Cu on S (−), 4.80 eV for Y on S (2−, spin 1/2), 2.65 eV for S on Y (−), 2.96 eV for interstitial S (−, spin 1/2) and 5.43 eV for Y on S (−). Where a defect costs more at a greater charge, by these energies it never takes that charge with the Fermi level in the gap. For Y on S (3−) there is only a rough estimate from PBEsol, by which it would pin the Fermi level later. Around the Cu vacancy (−), its 3 nearest S (at first 2.22 Å away) move by under 0.05 Å on average.", "S on Y (3+), S on Y (2+) and Ge on Y (2+) are left out, since each doesn't hold that charge here, and takes electrons from the valence band or from distant atoms. The S vacancy (−) and S on Y (4−) are left out, since each doesn't hold that charge here, and gives electrons to the conduction band or to distant atoms. Whether a defect holds a charge was tested only in PBEsol or r²SCAN, so a state that is left out might be held with the Fermi level between r²SCAN's band edge and HSE06's. The p-type limit lies beyond r²SCAN's own band edge, so such a state could pin the Fermi level sooner. A hole or an electron in a wide orbital that is made of a band's own states is taken to move with that band's edge from r²SCAN to HSE06. The formation energies above include that change, which is 0.52 eV for Cu on S (4+, spin 1/2), 0.19 eV for Cu on S (2+, spin 1/2) and 0.52 eV for the Ge vacancy (3−, spin 1/2)."]}, "run_times": {"this_property": ["Our DFT code, r²SCAN single point (24 atoms, 36 k-points): 18 s on 4 vCPUs (AMD EPYC).", "Our DFT code, HSE06 single point with band energies (24 atoms, 36 k-points, bands at 3 k-points): 3.8 min on 16 vCPUs (AMD EPYC).", "Our DFT code, r²SCAN single point with band energies (24 atoms, 45 k-points, bands at 4 k-points): 28 s on 4 vCPUs (AMD EPYC).", "Our DFT code, r²SCAN DFPT Γ-point phonons, permittivity and Born charges with their ground state (24 atoms, 45 k-points, further k-points of its own for the field's response): 2.0 min on 16 vCPUs (AMD EPYC).", "pydefect, finite-size charge corrections, 202 runs: 2 to 4 s each on 4 vCPUs, summing to 7.9 min.", "Its runs, timed or not, include those on the perfect crystal, and any on an element, but not those behind its hull of competing phases."]}}